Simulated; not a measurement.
{"formula": "Mg2TaNi3Sb3", "space_group": "Cc", "property": "electric field gradients and quadrupole couplings", "method": {"name": "r²SCAN", "program": "our DFT code", "known_error": "In our tests on 74 crystals, 83 quadrupole couplings of various elements lay typically 10% from the measured ones, and within 25% four times in five, though small ones can be far off."}, "notes": ["The gradients are for atoms at rest. Vzz is the tensor's principal value of largest size. A coupling is the size of eQVzz/h, for the isotope's tabulated quadrupole moment Q (Stone, IAEA, INDC(NDS)-0833, 2021). A site's number counts its element's sites in the structure's order.", "Spin–orbit coupling is left out, which can move the gradients at and beside Ta and Sb. In our tests it moved some heavy elements' by next to nothing, and Bi's in Bi₂Se₃ by over half."], "caution": "Some of these results are doubtful; see the notes after them.", "structure": {"cell": {"a": 7.358, "b": 12.73, "c": 7.341, "beta": 109.46}, "sites": [["Mg", "4a", 0, 0.0835, 0], ["Mg", "4a", 0.0051, 0.2508, 0.5004], ["Ta", "4a", 0.0059, 0.4171, 0.0037], ["Ni", "4a", 0.3619, 0.4162, 0.121], ["Ni", "4a", 0.385, 0.2411, 0.6212], ["Ni", "4a", 0.3891, 0.0757, 0.1377], ["Sb", "4a", 0.2471, 0.0838, 0.7544], ["Sb", "4a", 0.2551, 0.2476, 0.2505], ["Sb", "4a", 0.2581, 0.4132, 0.7491]], "relaxed_in": "r²SCAN", "starting_structure": "a calculated one from the Open Quantum Materials Database"}, "values": {"sites": {"Mg1": {"Vzz_1e21_V_per_m2": 0.34, "asymmetry": 0.11, "isotope": "25Mg", "quadrupole_coupling_size_MHz": 1.62, "highest_NQR_line_MHz": 0.484}, "Mg2": {"Vzz_1e21_V_per_m2": 0.28, "asymmetry": 0.12, "isotope": "25Mg", "quadrupole_coupling_size_MHz": 1.37, "highest_NQR_line_MHz": 0.409}, "Ta": {"Vzz_1e21_V_per_m2": -3.48, "asymmetry": 0.6, "isotope": "181Ta", "quadrupole_coupling_size_MHz": 267, "highest_NQR_line_MHz": 55.0}, "Ni1": {"Vzz_1e21_V_per_m2": 4.46, "asymmetry": 0.14, "isotope": "61Ni", "quadrupole_coupling_size_MHz": 17.5, "highest_NQR_line_MHz": 8.76}, "Ni2": {"Vzz_1e21_V_per_m2": 4.33, "asymmetry": 0.22, "isotope": "61Ni", "quadrupole_coupling_size_MHz": 16.9, "highest_NQR_line_MHz": 8.55}, "Ni3": {"Vzz_1e21_V_per_m2": 3.7, "asymmetry": 0.59, "isotope": "61Ni", "quadrupole_coupling_size_MHz": 14.5, "highest_NQR_line_MHz": 7.66}, "Sb1": {"Vzz_1e21_V_per_m2": 4.46, "asymmetry": 0.78, "Vzz_axis": "at 34° to its shortest bond (to Ni)", "isotope": "121Sb", "quadrupole_coupling_size_MHz": 58.6, "highest_NQR_line_MHz": 16.1}, "Sb2": {"Vzz_1e21_V_per_m2": 3.32, "asymmetry": 0.91, "Vzz_axis": "at 58° to its shortest bond (to Ni)", "isotope": "121Sb", "quadrupole_coupling_size_MHz": 43.6, "highest_NQR_line_MHz": 11.7}, "Sb3": {"Vzz_1e21_V_per_m2": 5.15, "asymmetry": 0.28, "Vzz_axis": "at 17° to its shortest bond (to Ni)", "isotope": "121Sb", "quadrupole_coupling_size_MHz": 67.6, "highest_NQR_line_MHz": 20.0}}}, "ground_state": {"method": "r²SCAN", "program": "our DFT code", "energy_above_hull_meV_per_atom": 0, "magnetic_order": "none"}, "notes_on_the_results": {"notes": ["By Löwdin's projections, Sb1's p orbital along the axis of Vzz holds 1.36 electrons, and the two across it 1.39 each on average; Sb2's p orbital along the axis of Vzz holds 1.39 electrons, and the two across it 1.37 each on average; Sb3's p orbital along the axis of Vzz holds 1.35 electrons, and the two across it 1.39 each on average. These counts move charge from anions to cations, so they compare only between sites with like neighbours, and to about 0.03 electron. In our tests an imbalance of under 0.2 electron followed the gradient poorly.", "The gradient at Ni1, Ni2 and Ni3 is less sure than the known error says. In our repeats of gradients over 0.3 × 10²¹ V/m² that passed our other checks, our DFT code's and VASP's sizes differed by over a quarter at 17 of 48 sites of Ni and 12 of 44 of Ir, against 4% of all others.", "Where the asymmetry is near 1, Vzz's sign and axis say little.", "The remaining notes are on the crystal's structure and ground state.", "Without spin–orbit coupling, a narrow gap in r²SCAN of a compound of Sb, Te, Hg or Tl can be too wide as well as too narrow."]}, "run_times": {"this_property": ["Our DFT code, r²SCAN single point with electric field gradients (18 atoms, 5×5×5 k-mesh): 26 s on 16 vCPUs (AMD EPYC).", "Our DFT code, r²SCAN single point (18 atoms, 5×5×5 k-mesh): 35 s on 16 vCPUs (AMD EPYC).", "Together these used 16 vCPU-minutes."]}}